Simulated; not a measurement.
{"formula": "EuThPd2", "space_group": "P2_1/m", "property": "relaxed structure and formation energy", "method": {"name": "r²SCAN", "program": "our DFT code", "known_error": "On alloys and other crystals with few anions or none in our tests, it missed measured formation enthalpies by 0.05 eV per atom and volumes by 1.5% on average. Its competing phases and elements may have used any of our builds. Put on one zero, their energies agreed within 0.13 meV per atom in nine of ten, but about one magnetic run in fifty ended in another state."}, "notes": ["A learned potential took the relaxation's first steps, and DFT finished it. No distortion of lower symmetry was looked for, except any that an order of spins or orbitals brings, so the crystal may be unstable against one.", "The values with spin–orbit coupling rest on a further run, with no atom moved and the spins started along c. All the others leave it out. In our tests on ThN and ThTe, the coupling raised the formation energy by 0.01 eV per atom in our DFT code, but by 0.06 and 0.03 in VASP.", "The hull is built from a list of measured and predicted phases of these elements, in the same method. Most of those were relaxed by a learned potential and then loosely by DFT, which in a few left the potential's cell as it was.", "In our tests the cohesive energies of 22 transition metals missed by 0.4 eV per atom on average, and a compound carries its elements' errors in proportion.", "In our tests the cohesive energies of Th to Cm missed by up to 1 eV per atom.", "The states at the Fermi level are averaged over about 0.1 eV.", "A label such as Pd1 counts that element's sites, in the structure's order.", "Our list of phases has no other structure of this formula, so none was compared.", "r²SCAN puts Eu's filled 4f levels too high, which narrows the gap of a compound of divalent Eu or closes it, and its volume can be 5% too small.", "Thorium has no stable isotope, so this crystal is radioactive.", "r²SCAN can choose the wrong magnetic order in a metal."], "caution": "Some of these results are doubtful; see the notes after them.", "structure": {"cell": {"a": 5.844, "b": 4.607, "c": 7.903, "beta": 109.77}, "sites": [["Eu", "2e", 0.2331, 0.25, 0.4362], ["Th", "2e", 0.2213, 0.25, 0.9278], ["Pd", "2e", 0.6555, 0.25, 0.2617], ["Pd", "2e", 0.6875, 0.25, 0.821]], "relaxed_in": "r²SCAN", "before_relaxation": {"source": "a guess, made by putting other elements into another crystal's structure, and relaxing or resizing it with learned potentials", "space_group": "P2_1/m", "cell": {"a": 5.841, "b": 4.58, "c": 7.98, "beta": 109.63}, "sites": [["Eu", "2e", 0.2315, 0.25, 0.4357], ["Th", "2e", 0.2206, 0.25, 0.9274], ["Pd", "2e", 0.656, 0.25, 0.2614], ["Pd", "2e", 0.6872, 0.25, 0.8196]]}}, "values": {"formation_energy_eV_per_atom": -0.764, "energy_above_hull_meV_per_atom": 0, "cohesive_energy_eV_per_atom": 4.84, "band_gap_eV": 0.0, "states_at_fermi_level_per_eV_per_atom": 0.77, "unenhanced_sommerfeld_coefficient_mJ_per_K2_per_mol_of_atoms": 1.81, "density_g_per_cm3": 9.9, "volume_Å3_per_atom": 25.03, "magnetic_order": "antiferromagnetic", "kind_of_order_is_decided_in_this_method": false, "net_moment_μB_per_formula_unit": 0.0, "formation_energy_with_spin_orbit_eV_per_atom": -0.777, "band_gap_with_spin_orbit_eV": 0.0, "states_at_fermi_level_with_spin_orbit_per_eV_per_atom": 0.95, "dimensions_of_bonding": 3, "is_polar": false, "nearest_neighbours_Å": {"Th–Pd": 2.94, "Eu–Pd": 3.19}, "neighbours": {"Eu": "7 Pd at 3.19 to 3.29 Å, 4 Eu (2 at 3.73 and 2 at 3.95 Å) and 4 Th (1 at 3.91, 2 at 3.93 and 1 at 3.99 Å)", "Th": "7 Pd at 2.94 to 3.11 Å, 4 Th (2 at 3.83 and 2 at 3.91 Å) and 4 Eu (1 at 3.91, 2 at 3.93 and 1 at 3.99 Å)", "Pd1": "3 Th (2 at 2.97 and 1 at 2.98 Å), 3 Pd (2 at 2.98 and 1 at 3.55 Å) and 4 Eu (1 at 3.19, 1 at 3.21 and 2 at 3.22 Å)", "Pd2": "4 Th (1 at 2.94, 2 at 2.97 and 1 at 3.11 Å), 3 Pd (2 at 2.98 and 1 at 3.55 Å) and 3 Eu (2 at 3.21 and 1 at 3.29 Å)"}, "lowest_mixture_of_other_formulas": [{"formula": "Eu3Pd2", "space_group": "R-3", "share_of_atoms": 0.417, "formation_energy_eV_per_atom": -0.626, "structure_is_from": "the Materials Project"}, {"formula": "Th3Pd5", "space_group": "P-62m", "share_of_atoms": 0.333, "formation_energy_eV_per_atom": -0.886}, {"formula": "ThPd", "space_group": "Pnma", "share_of_atoms": 0.25, "formation_energy_eV_per_atom": -0.765, "structure_is_from": "the Materials Project"}], "energy_above_that_mixture_meV_per_atom": -17}, "notes_on_the_results": {"notes": ["The formation energy is relative to distorted bcc Eu (antiferromagnetic in r²SCAN), fcc Th and fcc Pd (ferromagnetic in r²SCAN, unlike the real metal; the moments lower that metal by about 10 meV per Pd atom).", "The relaxed crystal is itself among the listed phases, one built by analogy with a form of LaThPd₂.", "The magnetic order is undecided, since the lowest states are too close to rank with confidence.", "Spin–orbit coupling's change in the states at the Fermi level is so large that it may come from a sharp peak in the density of states, and is then unreliable."]}, "run_times": {"relaxation_and_ground_state": ["The learned potential PET-OMat, first guess at the structure, which DFT may not use (8 atoms): 13 s on 4 vCPUs (AMD EPYC).", "Our DFT code, r²SCAN single point, 4 runs (8 atoms, spin-polarised): from 11 s (50 k-points) to 22 s (160 k-points, light settings) on 4 vCPUs (AMD EPYC), summing to 63 s.", "Our DFT code, r²SCAN single point, 14 runs (spin-polarised): from 6 s (8 atoms, 200 k-points, light settings) to 89 s (16 atoms, 252 k-points) on 16 vCPUs, summing to 5.8 min.", "Our DFT code, r²SCAN relaxation (8 atoms, 210 k-points, spin-polarised, 6 steps): 34 s on 16 vCPUs (Intel Xeon).", "Our DFT code, r²SCAN single point with band energies (16 atoms, 252 k-points, bands at 172 k-points, spin-polarised): 51 s on 16 vCPUs (AMD EPYC).", "Our DFT code, r²SCAN single point with density of states (16 atoms, 50 k-points, 400-point k-mesh for the density of states, spin-polarised): 27 s on 16 vCPUs (AMD EPYC).", "Our DFT code, r²SCAN+SOC single point with density of states (16 atoms, 50 k-points, 400-point k-mesh for the density of states): 1.7 min on 16 vCPUs (AMD EPYC).", "Together these used 2.6 vCPU-hours."]}}